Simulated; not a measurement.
{"formula": "Au6Zn12Sn", "space_group": "R-3m", "property": "Mössbauer parameters", "of": {"nucleus": "119Sn"}, "method": {"name": "r²SCAN", "program": "dft", "known_error": "In our tests its isomer shifts missed 27 measured ones by 0.12 mm/s on average, and its splittings were typically a quarter off, and too large for tin(II)."}, "notes": ["The parameters are for atoms at rest. Velocities are for the γ ray of 23.87 keV. The splitting has the sign of eQVzz, for the excited level's tabulated quadrupole moment Q of −132 mb (Stone, IAEA, INDC(NDS)-0833, 2021).", "The isomer shift is against CaSnO₃ or SnO₂, from the density at the nucleus by a straight line that is fitted to the measured shifts of 27 sites. How well it ranks similar crystals hasn't been tested.", "Spin–orbit coupling is left out, which can move the gradients at and beside Au and Sn. In our tests it moved some heavy elements' by next to nothing, and Bi's in Bi₂Se₃ by over half."], "values": {"sites": {"Sn": {"isomer_shift_mm_per_s": 2.91, "quadrupole_splitting_mm_per_s": 1.85, "Vzz_1e21_V_per_m2": -22.3, "asymmetry": 0, "Vzz_axis": "along c"}}}, "structure": {"cell": {"a": 11.532, "c": 8.573}, "sites": [["Au", "18h", 0.1344, 0.8656, 0.0762], ["Zn", "18f", 0.3879, 0, 0], ["Zn", "18h", 0.0857, 0.9143, 0.7788], ["Sn", "3b", 0, 0, 0.5]], "relaxed_in": "r²SCAN", "starting_structure": "a calculated one from the Alexandria database"}, "ground_state": {"method": "r²SCAN", "program": "dft", "energy_above_hull_meV_per_atom": 69, "magnetic_order": "none"}, "notes_on_the_results": {"notes": ["By Löwdin's projections, Sn's valence shell holds 1.91 s and 3.18 p electrons, of which the p orbital along the axis of Vzz holds 1.25 electrons, and the two across it 0.97 each on average. These counts move charge from anions to cations, so they compare only between sites with like neighbours, and to about 0.03 electron. In our tests such counts followed large changes of a gradient, but not always those of about 10%. In a few test crystals an s electron was worth about +3.6 mm/s of shift, and a p electron −0.4."]}, "run_times": {"this_property": ["r²SCAN single point with electric field gradients, 2 runs (19 atoms): 23 s (7×7×7 k-mesh) and 38 s (9×9×9 k-mesh) on 16 vCPUs (Intel Xeon).", "r²SCAN single point (19 atoms, 7×7×7 k-mesh): 31 s on 16 vCPUs (Intel Xeon).", "Together these used 25 vCPU-minutes."]}}